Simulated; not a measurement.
{"guest": "Ti", "face": "ScSi(010)", "about": "Ti in place of Sc, from the face inwards. That bears on whether it gathers at the face of a growing film of ScSi, or is buried in it. The face was cut from the crystal with a = 3.98, b = 9.87, c = 3.66 Å, with Sc outermost.", "method": "Plane-wave PAW DFT in VASP 6.6.1, with its usual datasets at 450 eV. rev-vdW-DF2 made the structures, from the proposals of the learned potential PET-MAD. RPBE, BEEF-vdW and r²SCAN+rVV10 are single points on those, with all lengths scaled to each one's own lattice. The face is an ideal one, in a small cell with no other defect, and energies are electronic unless they say otherwise. The slab is Sc24Si24, 12.5 Å thick with its lowest 16 atoms held, in a cell of 0.58 nm² by 26.1 Å. Its k-mesh is 3×3 for structures and 4×4 shifted for energies, which are extrapolated from a Gaussian smearing of 0.2 eV, and have a dipole correction. The slab's runs have no spin, and each state was tested for a magnet from one start in rev-vdW-DF2. Against rev-vdW-DF2's, lengths are +1.2% in RPBE, +0.1% in BEEF-vdW, +0.2% in r²SCAN+rVV10. The guest is counted from solid Ti, and the atom that it replaces from solid Sc, which needn't be in equilibrium with this compound.", "search": "One Sc atom was replaced in each of 3 of its planes. At each site, PET-MAD relaxed 32 starts up to 1.5 Å off the site, and DFT the lowest one or two that stayed within 2.4 Å of it and left the other atoms on theirs. Any structure in which whole planes of the film had slid was set aside, even if lower, since these values are for the unfaulted film. The guest may be lower between the atoms, on top of the face, or where a neighbour has filled the site, none of which is sought here, and nor is any barrier.", "known_errors": ["Our check against measurements, mostly quoted ones, had only lone atoms in pure metals, with no halogen and only two on a lattice site. It added the interstitials' zero-point energies. For the deepest H's energy against the enthalpy of solution in the bulk, in 14 cases (H), rev-vdW-DF2 was off by a mean 0.11 eV (24% of their mean size), and by 21% in the changes between them, which met our mark. The first figure is 42% in RPBE, 52% in BEEF-vdW and 23% in r²SCAN+rVV10. For the face's state against the deepest, beside the enthalpy of segregation, in 15 cases (C, S, Si and H), rev-vdW-DF2 was off by a mean 0.29 eV (23% of their mean size), and by 56% in the changes between them, which missed our mark. The first figure is 25% in RPBE, 25% in BEEF-vdW and 30% in r²SCAN+rVV10. Those on a lattice site were off by 0.70 eV (50%) and 0.75 eV (79%), against measurements that we had marked beforehand as weak.", "In random samples, the differences between a case's states and tops moved by a mean 0.01 eV (1% of their mean size) and at most 0.10 eV, in 174 cases, with two more k-points each way in rev-vdW-DF2. Lone atoms' formation energies then moved by a mean 0.01 eV (1% of their mean size) and at most 0.14 eV, in 171 cases. The Bader charges' grid wasn't tested.", "Our DFT code, a second code with its own datasets, differed on the energies between states and tops by a mean 0.02 eV (1% of their mean size) and at most 0.14 eV, in 122 cases, and in r²SCAN+rVV10 by a mean 0.02 eV (1% of their mean size) and at most 0.15 eV, in 122 cases. It didn't repeat the formation energies.", "On lattice sites, a larger slab moved those differences in rev-vdW-DF2 by a mean 0.11 eV (13% of their mean size) and at most 0.53 eV, in 18 cases, and the formation energies by a mean 0.09 eV (5% of their mean size) and at most 0.59 eV, in 20 cases.", "Between the atoms, a larger slab moved those differences in rev-vdW-DF2 by a mean 0.08 eV (4% of their mean size) and at most 0.37 eV, in 9 cases, and the formation energies by a mean 0.05 eV (4% of their mean size) and at most 0.20 eV, in 9 cases.", "With three times the starts, on the same potential, 1 of 119 states and 1 of 15 tops were new or over 0.05 eV lower."], "sites": [{"site_under_the_outermost_atoms_Å": 0.0, "the_guest_lies": "in the site", "formation_energy_eV": {"rev-vdW-DF2": 0.79, "RPBE": 0.72, "BEEF-vdW": 0.75, "r²SCAN+rVV10": 0.87, "range": "0.15 eV, 19% of their mean size", "signs": "agree"}, "energy_over_that_at_4.8_Å_eV": {"rev-vdW-DF2": 0.34, "RPBE": 0.3, "BEEF-vdW": 0.34, "r²SCAN+rVV10": 0.36, "range": "0.06 eV, 18% of their mean size", "signs": "agree"}, "in_rev-vdW-DF2": {"move_off_the_site_Å": 0.24, "height_over_the_clean_face's_outermost_atoms_Å": -0.24, "nearest_neighbours_Å": {"Si": [2.66, 2.66, 2.66, 2.66, 2.72, 2.72], "Sc": [3.01, 3.01]}, "bader_charge_e": 1.02, "largest_move_of_a_film_atom_Å": 0.06, "it_and_its_neighbours_Å": "Ti 0.00 0.00 -0.24; Si 1.95 -1.80 -0.37; Si -1.95 -1.80 -0.37; Si 1.95 1.80 -0.37; Si -1.95 1.80 -0.37; Si -1.99 0.00 -2.10; Si 1.99 0.00 -2.10; Sc 0.00 -1.83 -2.63; Sc 0.00 1.83 -2.63"}}, {"site_under_the_outermost_atoms_Å": 2.6, "the_guest_lies": "in the site", "formation_energy_eV": {"rev-vdW-DF2": 0.46, "RPBE": 0.43, "BEEF-vdW": 0.41, "r²SCAN+rVV10": 0.51, "range": "0.10 eV, 22% of their mean size", "signs": "agree"}, "energy_over_that_at_4.8_Å_eV": {"rev-vdW-DF2": 0.01, "RPBE": 0.01, "BEEF-vdW": 0.01, "r²SCAN+rVV10": 0.0, "range": "0.01 eV, of values near zero", "signs": "too near zero to tell"}, "in_rev-vdW-DF2": {"move_off_the_site_Å": 0.05, "height_over_the_clean_face's_outermost_atoms_Å": -2.58, "nearest_neighbours_Å": {"Si": [2.69, 2.69, 2.69, 2.69, 2.73, 2.91, 2.91], "Sc": [3.13, 3.13]}, "bader_charge_e": 1.07, "largest_move_of_a_film_atom_Å": 0.08, "it_and_its_neighbours_Å": "Ti 0.00 0.00 -2.58; Si -1.95 -1.80 -2.13; Si 1.95 1.80 -2.13; Si -1.95 1.80 -2.13; Si 1.95 -1.80 -2.13; Si 0.00 0.00 -5.31; Si -1.97 0.00 -0.44; Si 1.97 0.00 -0.44; Sc 0.00 1.83 -0.05; Sc 0.00 -1.83 -0.05"}}, {"site_under_the_outermost_atoms_Å": 4.8, "the_guest_lies": "in the site", "formation_energy_eV": {"rev-vdW-DF2": 0.45, "RPBE": 0.42, "BEEF-vdW": 0.4, "r²SCAN+rVV10": 0.51, "range": "0.11 eV, 25% of their mean size", "signs": "agree"}, "in_rev-vdW-DF2": {"move_off_the_site_Å": 0.07, "height_over_the_clean_face's_outermost_atoms_Å": -4.89, "nearest_neighbours_Å": {"Si": [2.67, 2.7, 2.7, 2.7, 2.7, 2.88, 2.89], "Sc": [3.24, 3.24]}, "bader_charge_e": 1.09, "largest_move_of_a_film_atom_Å": 0.14, "it_and_its_neighbours_Å": "Ti 0.00 0.00 -4.89; Si 0.00 0.00 -2.22; Si 1.94 -1.80 -5.38; Si -1.94 1.81 -5.38; Si -1.94 -1.81 -5.38; Si 1.94 1.80 -5.38; Si -1.97 0.00 -7.00; Si 1.97 0.00 -7.00; Sc 0.00 1.83 -7.57; Sc 0.00 -1.83 -7.57"}}], "run_times": ["rev-vdW-DF2 single points on a crystal at several volumes in VASP, 3 runs (2 to 4 atoms): 442 to 665 s each on 16 vCPUs (AMD EPYC).", "RPBE single points on a crystal at several volumes in VASP, 3 runs (2 to 4 atoms): 56 to 237 s each on 16 vCPUs (AMD EPYC).", "BEEF-vdW single points on a crystal at several volumes in VASP, 3 runs (2 to 4 atoms): 542 to 801 s each on 16 vCPUs (AMD EPYC, Intel Xeon).", "r²SCAN+rVV10 single points on a crystal at several volumes in VASP, 3 runs (2 to 4 atoms): 160 to 716 s each on 16 vCPUs (AMD EPYC, Intel Xeon).", "a search with the learned potential PET-MAD, 4 runs (48 atoms): 23 to 41 s each on 16 vCPUs (AMD EPYC, Intel Xeon).", "rev-vdW-DF2 relaxation of a slab in VASP, with the learned potential PET-MAD choosing the steps, 5 runs (48 atoms): 479 to 874 s each on 16 vCPUs (AMD EPYC, Intel Xeon).", "rev-vdW-DF2 single point on a slab in VASP, with Bader's charges by critic2, 4 runs (48 atoms): 404 to 878 s each on 16 vCPUs (AMD EPYC, Intel Xeon).", "RPBE, BEEF-vdW and r²SCAN+rVV10 single points on a slab in VASP, 4 runs (48 atoms): 854 to 1,521 s each on 16 vCPUs (AMD EPYC, Intel Xeon).", "rev-vdW-DF2 test for spin in VASP, 4 runs (48 atoms): 1,075 to 6,424 s each on 16 vCPUs (AMD EPYC, Intel Xeon)."]}